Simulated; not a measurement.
{"series": "On amorphous HfF₄, one Hf atom takes one HCOO after another", "what_changes": "their number", "about": "These values are gathered from the members' own records, and the series may have further members that aren't given here. A pair of members is compared in the methods that have both. The methods disagree on it if two put it in opposite orders, each by more than any stated margin, and it's otherwise too close to tell if one is within that margin. Signs are counted likewise. A percentage is null where the mean size is within the margin. Agreement between methods doesn't show that they're right.", "quantities": [{"quantity": "the energy to take up the last ligand from its acid, in eV", "methods_and_checks": ["A model of a step in thermal atomic layer etching. Materials and reagents are varied systematically, so this pair needn't be a known or workable etch. Each value is the energy of its equation's right side less the left, so a large positive one is a very unfavourable step. What isn't in square brackets is a gas. Each gas is the one written molecule, though some would condense or form dimers, as those of Al and Ga do strongly. Plane-wave PAW DFT, with no zero-point terms. Learned potentials proposed the structures, r²SCAN+rVV10 converged them, and any other method is a single point on those. RPBE has no dispersion term, so can put a state that dispersion binds, as it does a large adsorbed molecule, far too high. This sort missed our check against the temperatures at which chlorosilanes and TiCl₄ begin to etch fluoride powders, which tests only an order. Over 17 cases, the energy of an atom's whole removal from one flat face in r²SCAN+rVV10 put 28 of 38 like pairs (74%) in the measured order, where the mark was 75% and chance gives 50%. Those cases rest on seven slabs, and no other ligand or sort of surface was tested. With two or more ligands on the atom, one search alone can miss a far lower form. "], "members": [{"member": "1", "note": "[surface] + HCOOH → [Hf with 1 HCOO] + HF. Its own record lists a doubt.", "r²SCAN+rVV10": -0.37, "HSE06-D3(BJ)": -0.33, "rev-vdW-DF2": -0.23, "RPBE": 0.22, "ωB97M-V": -0.41}, {"member": "2", "note": "[Hf with 1 HCOO] + HCOOH → [Hf with 2 HCOO] + HF. Its own record lists a doubt.", "r²SCAN+rVV10": -0.33, "HSE06-D3(BJ)": -0.33, "rev-vdW-DF2": -0.25, "RPBE": 0.24, "ωB97M-V": -0.43}, {"member": "3", "note": "[Hf with 2 HCOO] + HCOOH → [Hf with 3 HCOO] + HF. Its own record lists a doubt.", "r²SCAN+rVV10": 0.05, "HSE06-D3(BJ)": 0.08, "rev-vdW-DF2": 0.11, "RPBE": 0.57, "ωB97M-V": 0.02}, {"member": "4", "note": "[Hf with 3 HCOO] + HCOOH → [Hf with 4 HCOO] + HF. Its own record lists a doubt.", "r²SCAN+rVV10": 0.05, "HSE06-D3(BJ)": 0.11, "rev-vdW-DF2": 0.15, "RPBE": 0.64, "ωB97M-V": 0.0}], "agreement": {"margin": 0.03, "all methods but RPBE": {"on_each_member's_sign": {"agree": 2, "disagree": 0, "too_close_to_tell": 2}, "on_each_pair's_order": {"agree": 4, "disagree": 0, "too_close_to_tell": 2}}, "all methods": {"on_each_member's_sign": {"agree": 0, "disagree": 2, "too_close_to_tell": 2}, "on_each_pair's_order": {"agree": 4, "disagree": 0, "too_close_to_tell": 2}}, "HSE06-D3(BJ) against r²SCAN+rVV10": {"on_each_member's_sign": {"agree": 4, "disagree": 0}, "on_each_pair's_order": {"agree": 4, "disagree": 0, "too_close_to_tell": 2}, "mean_difference": 0.0325, "mean_absolute_difference_as_percent_of_the_mean_size": 16.2, "mean_absolute_difference_in_changes_between_members_as_percent_of_their_mean_size": 11.6}, "rev-vdW-DF2 against r²SCAN+rVV10": {"on_each_member's_sign": {"agree": 4, "disagree": 0}, "on_each_pair's_order": {"agree": 4, "disagree": 0, "too_close_to_tell": 2}, "mean_difference": 0.095, "mean_absolute_difference_as_percent_of_the_mean_size": 47.5, "mean_absolute_difference_in_changes_between_members_as_percent_of_their_mean_size": 15.9}, "ωB97M-V against r²SCAN+rVV10": {"on_each_member's_sign": {"agree": 2, "disagree": 0, "too_close_to_tell": 2}, "on_each_pair's_order": {"agree": 4, "disagree": 0, "too_close_to_tell": 2}, "mean_difference": -0.055, "mean_absolute_difference_as_percent_of_the_mean_size": 27.5, "mean_absolute_difference_in_changes_between_members_as_percent_of_their_mean_size": 13.4}, "RPBE against r²SCAN+rVV10": {"on_each_member's_sign": {"agree": 2, "disagree": 2}, "on_each_pair's_order": {"agree": 4, "disagree": 0, "too_close_to_tell": 2}, "mean_difference": 0.568, "mean_absolute_difference_as_percent_of_the_mean_size": 283.8, "mean_absolute_difference_in_changes_between_members_as_percent_of_their_mean_size": 14.0}}}, {"quantity": "the energy for the atom to leave with its ligands, in eV", "methods_and_checks": ["A model of a step in thermal atomic layer etching. Materials and reagents are varied systematically, so this pair needn't be a known or workable etch. Each value is the energy of its equation's right side less the left, so a large positive one is a very unfavourable step. What isn't in square brackets is a gas. Each gas is the one written molecule, though some would condense or form dimers, as those of Al and Ga do strongly. Plane-wave PAW DFT, with no zero-point terms. Learned potentials proposed the structures, r²SCAN+rVV10 converged them, and any other method is a single point on those. RPBE has no dispersion term, so can put a state that dispersion binds, as it does a large adsorbed molecule, far too high. This sort missed our check against the temperatures at which chlorosilanes and TiCl₄ begin to etch fluoride powders, which tests only an order. Over 17 cases, the energy of an atom's whole removal from one flat face in r²SCAN+rVV10 put 28 of 38 like pairs (74%) in the measured order, where the mark was 75% and chance gives 50%. Those cases rest on seven slabs, and no other ligand or sort of surface was tested. With two or more ligands on the atom, one search alone can miss a far lower form. "], "members": [{"member": "1", "note": "[Hf with 1 HCOO] → [vacancy] + HfF₃(HCOO). Its own record lists a doubt.", "r²SCAN+rVV10": 3.55, "HSE06-D3(BJ)": 3.25, "rev-vdW-DF2": 2.72, "RPBE": 0.9, "ωB97M-V": 3.62}, {"member": "2", "note": "[Hf with 2 HCOO] → [vacancy] + HfF₂(HCOO)₂. Its own record lists a doubt.", "r²SCAN+rVV10": 3.99, "HSE06-D3(BJ)": 3.72, "rev-vdW-DF2": 3.15, "RPBE": 1.03, "ωB97M-V": 4.11}, {"member": "3", "note": "[Hf with 3 HCOO] → [vacancy] + HfF(HCOO)₃. Its own record lists a doubt.", "r²SCAN+rVV10": 4.03, "HSE06-D3(BJ)": 3.79, "rev-vdW-DF2": 3.22, "ωB97M-V": 4.17}, {"member": "4", "note": "[Hf with 4 HCOO] → [vacancy] + Hf(HCOO)₄. Its own record lists a doubt.", "r²SCAN+rVV10": 4.19, "HSE06-D3(BJ)": 3.94, "rev-vdW-DF2": 3.36, "ωB97M-V": 4.36}]}, {"quantity": "the energy of the whole removal from this site, in eV", "methods_and_checks": ["A model of a step in thermal atomic layer etching. Materials and reagents are varied systematically, so this pair needn't be a known or workable etch. Each value is the energy of its equation's right side less the left, so a large positive one is a very unfavourable step. What isn't in square brackets is a gas. Each gas is the one written molecule, though some would condense or form dimers, as those of Al and Ga do strongly. Plane-wave PAW DFT, with no zero-point terms. Learned potentials proposed the structures, r²SCAN+rVV10 converged them, and any other method is a single point on those. RPBE has no dispersion term, so can put a state that dispersion binds, as it does a large adsorbed molecule, far too high. This sort missed our check against the temperatures at which chlorosilanes and TiCl₄ begin to etch fluoride powders, which tests only an order. Over 17 cases, the energy of an atom's whole removal from one flat face in r²SCAN+rVV10 put 28 of 38 like pairs (74%) in the measured order, where the mark was 75% and chance gives 50%. Those cases rest on seven slabs, and no other ligand or sort of surface was tested. With two or more ligands on the atom, one search alone can miss a far lower form. "], "members": [{"member": "1", "note": "[surface] + HCOOH → [vacancy] + HfF₃(HCOO) + HF. Its own record lists a doubt.", "r²SCAN+rVV10": 3.17, "HSE06-D3(BJ)": 2.92, "rev-vdW-DF2": 2.48, "RPBE": 1.12, "ωB97M-V": 3.21}, {"member": "2", "note": "[surface] + 2 HCOOH → [vacancy] + HfF₂(HCOO)₂ + 2 HF. Its own record lists a doubt.", "r²SCAN+rVV10": 3.28, "HSE06-D3(BJ)": 3.06, "rev-vdW-DF2": 2.67, "RPBE": 1.5, "ωB97M-V": 3.27}, {"member": "3", "note": "[surface] + 3 HCOOH → [vacancy] + HfF(HCOO)₃ + 3 HF. Its own record lists a doubt.", "r²SCAN+rVV10": 3.37, "HSE06-D3(BJ)": 3.2, "rev-vdW-DF2": 2.85, "RPBE": 1.9, "ωB97M-V": 3.35}, {"member": "4", "note": "[surface] + 4 HCOOH → [vacancy] + Hf(HCOO)₄ + 4 HF. Its own record lists a doubt.", "r²SCAN+rVV10": 3.59, "HSE06-D3(BJ)": 3.46, "rev-vdW-DF2": 3.14, "RPBE": 2.42, "ωB97M-V": 3.54}], "agreement": {"margin": 0.03, "all methods but RPBE": {"on_each_member's_sign": {"agree": 4, "disagree": 0}, "on_each_pair's_order": {"agree": 6, "disagree": 0}}, "all methods": {"on_each_member's_sign": {"agree": 4, "disagree": 0}, "on_each_pair's_order": {"agree": 6, "disagree": 0}}, "HSE06-D3(BJ) against r²SCAN+rVV10": {"on_each_member's_sign": {"agree": 4, "disagree": 0}, "on_each_pair's_order": {"agree": 6, "disagree": 0}, "mean_difference": -0.192, "mean_absolute_difference_as_percent_of_the_mean_size": 5.7, "mean_absolute_difference_in_changes_between_members_as_percent_of_their_mean_size": 30.4}, "rev-vdW-DF2 against r²SCAN+rVV10": {"on_each_member's_sign": {"agree": 4, "disagree": 0}, "on_each_pair's_order": {"agree": 6, "disagree": 0}, "mean_difference": -0.567, "mean_absolute_difference_as_percent_of_the_mean_size": 16.9, "mean_absolute_difference_in_changes_between_members_as_percent_of_their_mean_size": 60.0}, "ωB97M-V against r²SCAN+rVV10": {"on_each_member's_sign": {"agree": 4, "disagree": 0}, "on_each_pair's_order": {"agree": 6, "disagree": 0}, "mean_difference": -0.01, "mean_absolute_difference_as_percent_of_the_mean_size": 0.9, "mean_absolute_difference_in_changes_between_members_as_percent_of_their_mean_size": 20.7}, "RPBE against r²SCAN+rVV10": {"on_each_member's_sign": {"agree": 4, "disagree": 0}, "on_each_pair's_order": {"agree": 6, "disagree": 0}, "mean_difference": -1.62, "mean_absolute_difference_as_percent_of_the_mean_size": 48.2, "mean_absolute_difference_in_changes_between_members_as_percent_of_their_mean_size": 218.5}}}]}